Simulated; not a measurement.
{"formula": "CaAg2SnSe4", "space_group": "I222", "property": "band gap", "method": {"name": "HSE06, without phonons or spin–orbit coupling, but for the values that name the coupling", "program": "dft", "known_error": "In our tests on 80 compounds of Cu or Ag, HSE06 missed the measured gap by 0.35 eV on average, and was usually too narrow."}, "notes": ["The change that spin–orbit coupling makes to the gap is from HSE06 made self-consistent with it.", "Coordinates of k are in the reciprocal axes of the conventional cell."], "structure": {"cell": {"a": 7.154, "b": 7.429, "c": 7.817}, "sites": [["Ag", "4g", 0, 0.3013, 0], ["Ca", "2b", 0.5, 0, 0], ["Sn", "2c", 0, 0, 0.5], ["Se", "8k", 0.2029, 0.2037, 0.683]], "relaxed_in": "r²SCAN+rVV10", "starting_structure": "a calculated one from the Open Quantum Materials Database"}, "values": {"band_gap_eV": 0.77, "gap_type": "indirect", "valence_top_at": "zone-boundary point k = (0, 0, 1)", "conduction_bottom_at": "Γ", "least_direct_gap_eV": 1.24, "least_direct_gap_at": "zone-boundary point k = (0, 0, 1)", "band_gap_with_spin_orbit_eV": 0.77, "least_direct_gap_with_spin_orbit_eV": 1.24}, "ground_state": {"method": "r²SCAN+rVV10", "program": "dft", "energy_above_hull_meV_per_atom": 69, "band_gap_eV": 0.31, "band_gap_with_spin_orbit_eV": 0.31, "magnetic_order": "none"}, "run_times": {"this_property": ["HSE06 single point with band energies, 2 runs (8 atoms, bands at 1 k-point): 12 s (3×3×3 k-mesh) and 34 s (96 k-points) on 16 vCPUs (AMD EPYC).", "HSE06 single point (8 atoms, 96 k-points): 22 s on 16 vCPUs (AMD EPYC).", "HSE06+SOC single point with band energies (8 atoms, 3×3×3 k-mesh, bands at 1 k-point): 86 s on 16 vCPUs (AMD EPYC).", "Together these used 41 vCPU-minutes."]}}